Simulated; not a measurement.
{"film": "amorphous In–Ga–Zn oxide (In:Ga:Zn = 3:2:1)", "defect": "one H in an oxygen vacancy", "method": "Plane-wave PAW DFT in VASP 6.6.1, with the potentials In_d, Ga_d_GW, Zn, O and H, at 450 eV, in a periodic amorphous cell of about 72 metal atoms, made self-consistent at the one k-point (¼, ¼, ¼). Each run begins with a rough one in PBEsol, which in a charged cell gives a BRMIX warning, as it starts from neutral atoms. Every run is a single point at a structure that r²SCAN relaxed in our DFT code, in a cell that a learned potential had quenched. A defect's structure is a minimum from a search about one site. It needn't be the lowest there, nor its charge the stable one. The cell has one defect for about 100 O, and a uniform background cancels any charge. Its O are matched to the perfect film's by the least movement, which also names any vacant site, and a distance from the defect is from the nearest of that site and its H. r²SCAN and LAK are meta-GGAs, and HSE06 is a screened hybrid. A shift is a core electron's binding energy, as XPS sees it, less its element's mean in the perfect cell. An initial-state shift has no hole, and is that of the depth of r²SCAN's 1s level, for the metals too. A shift with the hole comes from the cost in total energy of taking an electron from one atom's O 1s, In 3d, Ga 2p or Zn 2p shell and out of the cell, while the valence electrons relax, without spin, and the atoms and the other core electrons are held. That cost less the 1s level's depth is set against its mean over eight O, or two atoms of that metal, drawn at random from the perfect cell, and the difference is added to the initial-state shift. A defect's cell is aligned with the perfect one on the levels of the half of the atoms that lie furthest from the defect. The atoms described are any hydroxyl's O, the nearest metal to any H on metal and, where electrons are trapped, the nearby metal or pair of metals whose spheres gain most s electrons in r²SCAN. Beside an H, those must also match the metals that hold the electrons in our DFT code. If that leaves no O or no metal, the most changed one is added, which is that within 4 Å whose 1s level the defect moves most, up or down. In, Ga and Zn count as bonded to O within 2.65, 2.35 and 2.5 Å, and to H within 2.45, 2.2 and 2.25, and H to O within 1.3.", "film's_making": "The film is modelled by 8 cubic, periodic and stoichiometric cells of 174 atoms, with no surface and no hydrogen of their own. A learned potential cooled each from a melt, at 10 K/ps from 1,900 to 700 K, at no pressure. r²SCAN relaxed the cells to zero pressure, though a cube keeps a shear stress of about 1 GPa, and aged them: it put a vacancy (neutral, and +2) or a proton at each O, or a hydride beside each metal atom, relaxed, undid that and relaxed again, and kept any form that was over 0.04 eV lower with no O–O or metal–metal bond. A wider search can still find lower ones. A sputtered or ALD film isn't made so, and its structure may differ.", "known_errors": "An initial-state shift can have the wrong sign beside a defect: in our first 450 or so defects, r²SCAN's hole added 0.4 to 1.0 eV at a hydroxyl, and took 0.3 to 1.0 eV from a metal with trapped electrons, 0.2 ± 0.1 from a hydride's metal and 0.1 ± 0.2 from an O beside a vacancy. Beside a charged defect that was alone, with no free carriers, the shifts would be roughly 0.2 eV higher for each positive charge and lower for each negative one, which can be 100% of them, and that isn't added. The few drawn atoms leave the zero of the shifts with a hole unsure by about 0.04 eV, or 8% of a shift of 0.5 eV. In five defects' cells, a cutoff of 600 eV or four k-points moved r²SCAN's shifts by at most 0.01 eV, or 2% of their mean size. Between gases, such shifts were within about 5% of those of PySCF with all electrons, though each metal had only two or three gases. No larger cell was tried, and no second code has repeated a film.", "lab_check": "Against hydroxyls' measured O 1s shifts in eight crystalline hydroxides and oxyhydroxides, r²SCAN's were 14% (0.16 eV) off on average, mostly too small, which passes our bar of 25%. LAK's and HSE06's were 12% off. In amorphous InGaZnO₄, ZnGa₂O₄ and ZnAl₂O₄, seven separations of O 1s from a metal's line, less the same in that metal's own oxide, were 92% (0.23 eV) off in r²SCAN, which misses that bar, though the sources themselves scatter by 0.1 to 0.3 eV. The shifts of metal–metal bonds in GaSe and InSe had the right sign and were 33% too small, but are too few for a test. No shift at a vacancy or a hydride was checked.", "series": "XPS shifts: single H atoms in oxygen vacancies in amorphous In–Ga–Zn oxide (In:Ga:Zn = 3:2:1)", "cell": {"name": "cell 2, site 82", "atoms_with_no_defect": "In36 Ga24 Zn12 O102", "side_Å": 13.08, "film's_density_g/cm³": 6.15}, "charge": "−1", "hydrogen_is": "H on metal", "metals_about_the_vacant_site_in_the_perfect_film": "In2Zn", "atoms_within_4_Å_of_the_defect_or_described_below,_by_their_numbers_in_this_cell,_xyz_in_Å": "the vacant site: 0.44 -0.44 0.43; H 173: 0.00 0.00 0.00; In 3: -0.36 -1.26 -1.19; Zn 67: 0.60 1.80 0.61; In 1: -0.19 -2.25 2.03; O 139: -1.26 1.91 1.08; O 107: 2.63 0.88 0.01; O 142: -0.53 -0.38 2.96; O 162: 1.61 -0.86 -2.07; Ga 57: 2.97 -0.73 -0.76; O 87: -2.34 -0.51 -1.79; O 172: -0.63 -3.21 -0.37; O 93: 0.84 2.93 -1.02; Ga 38: -1.69 0.99 2.59; O 166: 3.22 -2.32 0.14; In 10: 1.57 -3.80 0.38; O 153: -2.02 2.23 -1.90; O 72: 1.99 2.54 1.82; O 101: -0.15 1.27 -3.47; Ga 44: -0.40 2.90 -2.34; O 102: 3.54 -0.69 2.56; Zn 69: 1.83 1.01 -3.26; O 131: -2.21 -2.86 2.03; Ga 46: -2.14 0.76 -3.24", "about_this_form": ["In r²SCAN this form's highest filled level lies over the conduction edge or within 0.3 eV of it, so in a larger cell the band may take its electrons.", "Its H is bonded as at charge +1, and metals nearby trap the two further electrons. Except in Ga-rich films with no In, such forms nearly always lie over their site's form at +1 in HSE06, even with the Fermi level at the conduction edge."], "atoms": [{"line": "O 1s of atom 172", "is": "the most changed O within 4 Å", "neighbours_(and_how_many_O_each_metal_has)": "In at 2.13 Å (4 O), In at 2.25 Å (5 O), In at 2.27 Å (5 O), In at 2.39 Å (6 O), In at 2.63 Å (4 O)", "from_the_defect_Å": 3.08, "in_the_perfect_film": "In at 2.12 Å (6 O), In at 2.22 Å (5 O), In at 2.24 Å (5 O), In at 2.30 Å (5 O)", "moved_from_there_Å": 0.68, "initial-state_shift_in_r²SCAN_eV": -0.14, "of_which_the_change_from_the_perfect_film_eV": -0.67, "shift_with_the_hole_eV": {"r²SCAN": -0.63, "LAK": -0.67, "HSE06": -0.63}}, {"line": "In 3d of atom 3", "is": "the nearest metal to an H on metal", "neighbours": "O at 2.13, 2.19, 2.20 and 2.30 Å; H at 1.77 Å; nearest metal Ga at 2.92 Å", "from_the_defect_Å": 1.77, "in_the_perfect_film": "O at 2.04, 2.13, 2.13, 2.22 and 2.24 Å; nearest metal Ga at 2.92 Å", "moved_from_there_Å": 0.21, "initial-state_shift_in_r²SCAN_eV": 0.81, "of_which_the_change_from_the_perfect_film_eV": 0.31, "shift_with_the_hole_eV": {"r²SCAN": 0.55, "LAK": 0.55, "HSE06": 0.55}}, {"line": "In 3d of atom 1", "is": "a metal with a share of the trapped electrons", "neighbours": "O at 2.11, 2.12, 2.23 and 2.63 Å; nearest metal In at 2.86 Å", "from_the_defect_Å": 2.5, "in_the_perfect_film": "O at 2.07, 2.10, 2.11, 2.11 and 2.22 Å; nearest metal Zn at 2.94 Å", "moved_from_there_Å": 0.54, "s_electrons_gained_in_r²SCAN": 0.18, "initial-state_shift_in_r²SCAN_eV": 0.02, "of_which_the_change_from_the_perfect_film_eV": 0.42, "shift_with_the_hole_eV": {"r²SCAN": -0.63, "LAK": -0.66, "HSE06": -0.7}}, {"line": "In 3d of atom 10", "is": "a metal with a share of the trapped electrons", "neighbours": "O at 2.21, 2.24, 2.27, 2.37, 2.39 and 2.41 Å; nearest metal In at 2.86 Å", "from_the_defect_Å": 3.55, "in_the_perfect_film": "O at 2.12, 2.16, 2.16, 2.18, 2.24 and 2.27 Å; nearest metal Ga at 2.95 Å", "moved_from_there_Å": 0.25, "s_electrons_gained_in_r²SCAN": 0.05, "initial-state_shift_in_r²SCAN_eV": 0.43, "of_which_the_change_from_the_perfect_film_eV": 0.18, "shift_with_the_hole_eV": {"r²SCAN": -0.07, "LAK": -0.07, "HSE06": -0.14}}], "other_atoms_within_4_Å": {"columns": "the atom (and its neighbours), its distance from the defect in Å, its initial-state shift in r²SCAN, and the change in that from the perfect film, in eV", "rows": ["Zn 67 (4 O and 1 H, was 5 O) 1.99 0.08 0.71", "O 139 (InGaZn) 2.53 -0.42 0.31", "O 107 (In2GaZn) 2.59 0.01 0.39", "O 142 (InGaZn) 2.72 -0.18 0.47", "O 162 (In2GaZn) 2.76 0.90 -0.07", "Ga 57 (4 O) 2.81 0.29 0.13", "O 87 (InGa2Zn, was InGa2) 2.99 0.58 0.12", "O 93 (InGaZn) 3.21 -0.20 0.21", "Ga 38 (4 O) 3.25 -0.34 0.32", "O 166 (In2Ga2) 3.37 0.30 -0.04", "O 153 (InGa2) 3.56 -0.43 0.05", "O 72 (InGaZn) 3.63 -0.31 0.09", "O 101 (InGa2Zn) 3.70 0.65 0.12", "Ga 44 (4 O) 3.75 0.09 0.11", "O 102 (InGaZn) 3.77 -0.82 0.06", "Zn 69 (4 O) 3.87 0.61 0.10", "O 131 (In3) 3.93 -0.47 0.13", "Ga 46 (5 O) 3.95 0.49 0.18"]}, "initial-state_shifts_in_r²SCAN_of_the_cell's_101_O": {"mean_change_from_the_perfect_film_of_the_13_within_4_Å_eV": 0.09, "greatest_eV": {"here": 0.98, "at_the_same_sites_in_the_perfect_film": 0.97}, "number_over_+0.8_eV": {"here": 2, "at_the_same_sites_in_the_perfect_film": 3}}, "rough_addition_to_the_shifts_beside_the_defect_if_it_were_alone,_with_no_background_or_free_carriers,_as_a_point_charge_in_the_film's_calculated_static_permittivity_eV": -0.18, "mean_seconds_for_one_hole_on_16_vCPUs,_with_the_last_two_starting_from_r²SCAN's_orbitals": {"the start in PBEsol": 280, "r²SCAN": 427, "LAK": 557, "HSE06": 2803}, "run_times": ["r²SCAN ground state, with core levels and field gradients, in VASP, 2 runs (174 atoms): 671 to 892 s each on 16 vCPUs (AMD EPYC, Intel Xeon).", "single points with a core hole in r²SCAN, then LAK, then HSE06, in VASP, 4 runs (174 atoms): 3,687 to 5,060 s each on 16 vCPUs (AMD EPYC, Intel Xeon).", "LAK ground state, with core levels and field gradients, in VASP (174 atoms): 572 s on 16 vCPUs (Intel Xeon).", "HSE06 ground state, with core levels and field gradients, in VASP (174 atoms): 3,666 s on 16 vCPUs (Intel Xeon)."]}